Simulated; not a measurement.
{"material": "amorphous Al₅₀Hf₅₀ oxynitride with 14% N", "family": "amorphous high-κ oxides", "design": {"base": "Hf", "second": "Al", "second_percent": 50, "third": null, "third_percent": 0, "fourth": null, "fourth_percent": 0, "nitrogen": 14}, "nominal_atomic_percent": {"Al": 18.97, "Hf": 18.97, "N": 8.69, "O": 53.37}, "method": "One cell of this glass, which learned potentials quenched from the melt and DFT then relaxed. One cell's values scatter about the glass's. Springs kept the hot anions from pairing. So fast a quench leaves more disorder than a real glass has, and the composition may really crystallise or unmix. VASP then calculated the cells in r²SCAN+rVV10 at one k-point, without spin. A cell counts as relaxed if no force is over 0.15 eV/Å. A learned potential proposes how the ions follow a strain or a field, and directions in which it slides are pinned. That can leave one cell's modulus a fifth too high. The moduli are Voigt's averages, an upper bound. Neighbours are counted within 1.32 times the cation's usual distance to its three nearest anions, and their means are over the cations. The mean bond length averages each kind of bond's median. The formation energy is from the elements' crystals and molecules, whose runs had their own cutoff and k-meshes, with no correction. The electrons' responses are plain r²SCAN's. The spectrum is of independent electrons on a finer mesh, with the empty bands raised by HSE06's shift. Tauc's line is fitted where α is 30,000 to 200,000 per cm, and no gap is given where it ends well below the cells' lowest transitions. The index is at 633 nm, from ε∞ in a finite field, with that spectrum's dispersion.", "check_against_measurements": {"summary": "Against measurements on dense films and bulk glasses of oxides and oxynitrides, this method's mean error, and its root-mean-square error in a change, were: density 1% low and 5% (45 cases); Young's modulus 18% low and 21% (29 cases); index 1% high and 3% (34 cases); dielectric constant κ 3% low and 37% (76 cases); Tauc gap 13% low and 23% (31 cases, and 1 with no value). Over amorphous materials of all sorts, they were 1% high and 2% for 50 bond lengths, and 1% high and 13% for 53 coordination numbers. No formation energy or thermal conductivity was compared.", "properties": {"density": {"bar": "met", "least_change_taken_as_resolved": "12%"}, "Young's modulus": {"bar": "missed, with an error in a change of 21% (23% among films), against a bar of 11% and 64% for predicting no change", "least_change_taken_as_resolved": "26%"}, "refractive index": {"bar": "missed, with an error in a change of 4.1% among films, against a bar of 3.5% and 19% for predicting no change", "least_change_taken_as_resolved": "7%"}, "dielectric constant κ": {"bar": "missed, with an error in a change of 37% (45% among films), against a bar of 15% and 90% for predicting no change", "least_change_taken_as_resolved": "57%"}, "Tauc gap": {"bar": "missed, with an error in a change of 23%, against a bar of 9% and 39% for predicting no change", "least_change_taken_as_resolved": "26%"}, "mean bond length": {"bar": "missed, with an error in a change of 2.7% among films, against a bar of 2% and 22% for predicting no change", "least_change_taken_as_resolved": "4%"}, "mean coordination number": {"bar": "missed, with an error in a change of 13% (15% among films), against a bar of 10% and 69% for predicting no change", "least_change_taken_as_resolved": "17%"}}}, "atoms_in_the_cell": {"Al": 19, "Hf": 19, "N": 9, "O": 53}, "density_g_per_cm3": 6.837, "youngs_modulus_gpa": 154.941, "mean_coordination": 5.395, "mean_bond_length_angstrom": 1.995, "formation_energy_ev_per_atom": -3.173, "static_dielectric_constant": 14.815, "refractive_index": 1.996, "tauc_gap_ev": 4.431, "bulk_modulus_gpa": 130.125, "shear_modulus_gpa": 59.522, "electronic_dielectric_constant": 3.861, "hse06_gap_between_levels_at_gamma_ev": 4.412, "failures": [], "structure_from_the_learned_potential": {"cubic_cell_side_angstrom": 10.597, "positions_angstrom": {"Al": [[1.708, 6.185, 4.311], [1.519, 7.045, 6.942], [5.492, 5.664, 8.553], [7.942, 5.265, 9.851], [9.538, 2.053, 2.377], [6.806, 3.659, 1.962], [6.998, 9.522, 7.669], [4.464, 6.213, 2.79], [1.789, 7.326, 1.649], [4.76, 3.191, 10.198], [2.212, 3.276, 5.746], [1.418, 4.169, 2.689], [1.384, 1.405, 3.65], [5.371, 0.209, 9.667], [7.053, 2.314, 5.074], [10.5, 1.93, 10.151], [4.712, 3.902, 6.451], [8.085, 0.057, 9.878], [2.628, 5.412, 9.515]], "Hf": [[2.234, 10.209, 6.209], [6.242, 8.069, 0.392], [9.596, 5.683, 1.508], [2.459, 2.164, 8.782], [8.808, 8.846, 2.235], [9.77, 8.015, 9.716], [9.472, 7.645, 6.006], [9.258, 0.296, 5.037], [6.638, 0.607, 2.482], [4.185, 3.018, 3.006], [4.381, 7.43, 5.966], [6.841, 8.83, 4.736], [3.063, 8.26, 9.642], [7.152, 5.736, 4.261], [0.945, 10.097, 0.774], [7.562, 2.336, 7.912], [9.959, 3.58, 5.319], [10.359, 4.733, 8.234], [3.43, 9.534, 2.886]], "N": [[9.73, 5.915, 9.979], [6.726, 9.06, 2.562], [8.577, 1.932, 6.214], [4.932, 9.057, 9.693], [10.289, 1.898, 4.063], [2.731, 8.997, 1.043], [1.204, 4.356, 4.529], [6.701, 0.55, 8.449], [5.411, 7.108, 4.27]], "O": [[3.23, 3.415, 7.28], [0.89, 5.938, 2.469], [2.234, 2.529, 2.582], [8.267, 9.428, 6.431], [6.093, 2.844, 6.475], [0.057, 1.404, 1.214], [3.976, 6.422, 8.963], [7.878, 2.276, 1.849], [5.322, 3.05, 1.206], [4.982, 6.968, 1.291], [2.285, 1.479, 5.171], [2.173, 6.572, 0.112], [5.838, 4.873, 2.933], [3.516, 9.214, 4.968], [7.791, 4.732, 0.93], [9.416, 9.859, 0.312], [6.106, 2.426, 3.559], [7.965, 3.921, 4.581], [2.849, 7.279, 3.15], [4.245, 1.571, 9.748], [1.538, 5.721, 8.161], [6.723, 6.491, 9.463], [9.703, 5.419, 6.395], [0.654, 3.33, 9.45], [0.142, 8.141, 1.554], [8.84, 0.226, 2.79], [8.572, 6.435, 3.104], [8.265, 7.552, 0.732], [6.996, 0.357, 4.638], [8.008, 8.964, 9.058], [5.805, 3.977, 9.059], [8.975, 8.794, 4.266], [8.959, 1.549, 9.427], [1.295, 0.854, 9.812], [6.664, 0.122, 0.425], [0.638, 3.186, 6.868], [7.601, 7.04, 5.691], [3.925, 3.61, 4.908], [5.303, 5.565, 6.788], [3.279, 4.802, 2.534], [2.776, 6.259, 5.8], [10.258, 3.825, 2.028], [0.292, 10.111, 5.898], [2.623, 8.382, 7.417], [5.762, 8.795, 6.616], [10.401, 7.651, 7.751], [4.523, 0.598, 2.637], [2.914, 0.613, 7.677], [0.703, 7.33, 5.26], [8.386, 4.114, 8.569], [1.006, 8.869, 9.691], [3.157, 3.842, 9.999], [1.622, 10.399, 2.943]]}}, "structure_relaxed_by_dft": {"cubic_cell_side_angstrom": 10.581, "positions_angstrom": {"Al": [[1.708, 6.167, 4.296], [1.504, 7.03, 6.925], [5.506, 5.646, 8.527], [7.953, 5.267, 9.866], [9.525, 2.05, 2.373], [6.808, 3.672, 1.99], [6.978, 9.508, 7.668], [4.457, 6.211, 2.778], [1.789, 7.318, 1.634], [4.763, 3.182, 10.19], [2.196, 3.261, 5.736], [1.413, 4.156, 2.677], [1.388, 1.392, 3.637], [5.364, 0.206, 9.652], [7.04, 2.296, 5.065], [10.488, 1.944, 10.138], [4.699, 3.882, 6.446], [8.079, 0.065, 9.854], [2.632, 5.397, 9.493]], "Hf": [[2.232, 10.19, 6.206], [6.249, 8.055, 0.402], [9.593, 5.72, 1.53], [2.466, 2.161, 8.783], [8.789, 8.843, 2.241], [9.764, 8.006, 9.71], [9.454, 7.649, 5.991], [9.25, 0.297, 5.034], [6.618, 0.628, 2.458], [4.181, 3.021, 3.001], [4.364, 7.42, 5.968], [6.819, 8.832, 4.735], [3.066, 8.236, 9.624], [7.119, 5.727, 4.291], [0.941, 10.094, 0.767], [7.545, 2.349, 7.905], [9.937, 3.583, 5.297], [10.342, 4.733, 8.219], [3.426, 9.507, 2.881]], "N": [[9.74, 5.904, 9.979], [6.71, 9.04, 2.533], [8.567, 1.938, 6.202], [4.935, 9.035, 9.677], [10.278, 1.888, 4.06], [2.721, 8.975, 1.039], [1.204, 4.34, 4.519], [6.699, 0.56, 8.438], [5.393, 7.125, 4.25]], "O": [[3.21, 3.406, 7.272], [0.896, 5.934, 2.48], [2.235, 2.522, 2.576], [8.239, 9.417, 6.427], [6.086, 2.834, 6.46], [0.062, 1.406, 1.211], [3.983, 6.402, 8.922], [7.868, 2.28, 1.852], [5.337, 3.052, 1.21], [4.979, 6.923, 1.256], [2.271, 1.462, 5.168], [2.185, 6.551, 0.11], [5.811, 4.866, 2.959], [3.504, 9.2, 4.961], [7.785, 4.748, 0.96], [9.405, 9.848, 0.314], [6.093, 2.423, 3.556], [7.947, 3.901, 4.53], [2.849, 7.284, 3.136], [4.239, 1.563, 9.753], [1.538, 5.716, 8.148], [6.73, 6.472, 9.442], [9.664, 5.409, 6.372], [0.666, 3.334, 9.426], [0.118, 8.088, 1.523], [8.833, 0.234, 2.788], [8.54, 6.441, 3.132], [8.262, 7.531, 0.733], [6.985, 0.363, 4.62], [8.001, 8.953, 9.049], [5.791, 3.947, 9.015], [8.949, 8.794, 4.262], [8.947, 1.559, 9.415], [1.284, 0.853, 9.791], [6.661, 0.141, 0.419], [0.62, 3.178, 6.851], [7.578, 7.044, 5.699], [3.913, 3.593, 4.905], [5.315, 5.547, 6.755], [3.268, 4.802, 2.531], [2.769, 6.24, 5.791], [10.241, 3.828, 2.03], [0.281, 10.062, 5.897], [2.617, 8.362, 7.399], [5.74, 8.791, 6.609], [10.38, 7.616, 7.746], [4.516, 0.591, 2.631], [2.919, 0.601, 7.68], [0.697, 7.312, 5.242], [8.381, 4.114, 8.585], [1.017, 8.86, 9.671], [3.163, 3.834, 9.994], [1.614, 10.377, 2.926]]}}, "run_times": ["melt and quench on the learned potential PET-MAD-S 1.6 (with VASP's single points, to correct its pressure), 6 runs (95 to 100 atoms): 3,205 to 7,078 s each on 4 vCPUs (AMD EPYC, Intel Xeon).", "r²SCAN+rVV10 relaxation in VASP, 6 runs (95 to 100 atoms): 270 to 434 s each on 16 vCPUs (AMD EPYC, Intel Xeon).", "r²SCAN response to a field in VASP, 4 runs (98 to 100 atoms): 743 to 1,526 s each on 16 vCPUs (AMD EPYC, Intel Xeon).", "r²SCAN+rVV10 force constants in VASP, 4 runs (98 to 100 atoms): 282 to 608 s each on 16 vCPUs (AMD EPYC, Intel Xeon).", "r²SCAN+rVV10 elastic constants in VASP, 6 runs (95 to 100 atoms): 812 to 1,245 s each on 16 vCPUs (AMD EPYC, Intel Xeon).", "HSE06 levels in VASP, 4 runs (98 to 100 atoms): 133 to 261 s each on 16 vCPUs (AMD EPYC, Intel Xeon).", "r²SCAN optical spectrum in VASP, 4 runs (98 to 100 atoms): 331 to 812 s each on 16 vCPUs (AMD EPYC, Intel Xeon)."]}